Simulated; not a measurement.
{"film": "amorphous Ga–Zn oxide (Ga:Zn = 1:1)", "defect": "an oxygen vacancy", "method": "Plane-wave PAW DFT in VASP 6.6.1, with the potentials In_d, Ga_d_GW, Zn, O and H, at 450 eV, in a periodic amorphous cell of about 72 metal atoms, made self-consistent at the one k-point (¼, ¼, ¼). Each run begins with a rough one in PBEsol, which in a charged cell gives a BRMIX warning, as it starts from neutral atoms. Every run is a single point at a structure that r²SCAN relaxed in our DFT code, in a cell that a learned potential had quenched. A defect's structure is a minimum from a search about one site. It needn't be the lowest there, nor its charge the stable one. The cell has one defect for about 100 O, and a uniform background cancels any charge. Its O are matched to the perfect film's by the least movement, which also names any vacant site, and a distance from the defect is from the nearest of that site and its H. r²SCAN and LAK are meta-GGAs, and HSE06 is a screened hybrid. A shift is a core electron's binding energy, as XPS sees it, less its element's mean in the perfect cell. An initial-state shift has no hole, and is that of the depth of r²SCAN's 1s level, for the metals too. A shift with the hole comes from the cost in total energy of taking an electron from one atom's O 1s, In 3d, Ga 2p or Zn 2p shell and out of the cell, while the valence electrons relax, without spin, and the atoms and the other core electrons are held. That cost less the 1s level's depth is set against its mean over eight O, or two atoms of that metal, drawn at random from the perfect cell, and the difference is added to the initial-state shift. A defect's cell is aligned with the perfect one on the levels of the half of the atoms that lie furthest from the defect. The atoms described are any hydroxyl's O, the nearest metal to any H on metal and, where electrons are trapped, the nearby metal or pair of metals whose spheres gain most s electrons in r²SCAN. Beside an H, those must also match the metals that hold the electrons in our DFT code. If that leaves no O or no metal, the most changed one is added, which is that within 4 Å whose 1s level the defect moves most, up or down. In, Ga and Zn count as bonded to O within 2.65, 2.35 and 2.5 Å, and to H within 2.45, 2.2 and 2.25, and H to O within 1.3.", "film's_making": "The film is modelled by 8 cubic, periodic and stoichiometric cells of 162 atoms, with no surface and no hydrogen of their own. A learned potential cooled each from a melt, at 10 K/ps from 1,900 to 700 K, at no pressure. r²SCAN relaxed the cells to zero pressure, though a cube keeps a shear stress of about 1 GPa, and aged them: it put a vacancy (neutral, and +2) or a proton at each O, or a hydride beside each metal atom, relaxed, undid that and relaxed again, and kept any form that was over 0.04 eV lower with no O–O or metal–metal bond. A wider search can still find lower ones. A sputtered or ALD film isn't made so, and its structure may differ.", "known_errors": "An initial-state shift can have the wrong sign beside a defect: in our first 450 or so defects, r²SCAN's hole added 0.4 to 1.0 eV at a hydroxyl, and took 0.3 to 1.0 eV from a metal with trapped electrons, 0.2 ± 0.1 from a hydride's metal and 0.1 ± 0.2 from an O beside a vacancy. Beside a charged defect that was alone, with no free carriers, the shifts would be roughly 0.2 eV higher for each positive charge and lower for each negative one, which can be 100% of them, and that isn't added. The few drawn atoms leave the zero of the shifts with a hole unsure by about 0.04 eV, or 8% of a shift of 0.5 eV. In five defects' cells, a cutoff of 600 eV or four k-points moved r²SCAN's shifts by at most 0.01 eV, or 2% of their mean size. Between gases, such shifts were within about 5% of those of PySCF with all electrons, though each metal had only two or three gases. No larger cell was tried, and no second code has repeated a film.", "lab_check": "Against hydroxyls' measured O 1s shifts in eight crystalline hydroxides and oxyhydroxides, r²SCAN's were 14% (0.16 eV) off on average, mostly too small, which passes our bar of 25%. LAK's and HSE06's were 12% off. In amorphous InGaZnO₄, ZnGa₂O₄ and ZnAl₂O₄, seven separations of O 1s from a metal's line, less the same in that metal's own oxide, were 92% (0.23 eV) off in r²SCAN, which misses that bar, though the sources themselves scatter by 0.1 to 0.3 eV. The shifts of metal–metal bonds in GaSe and InSe had the right sign and were 33% too small, but are too few for a test. No shift at a vacancy or a hydride was checked.", "series": "XPS shifts: oxygen vacancies in amorphous Ga–Zn oxide (Ga:Zn = 1:1)", "cell": {"name": "cell 8, site 98", "atoms_with_no_defect": "Ga36 Zn36 O90", "side_Å": 12.65, "film's_density_g/cm³": 5.17}, "charge": "+2", "metals_about_the_vacant_site_in_the_perfect_film": "Ga2Zn", "atoms_within_4_Å_of_the_defect_or_described_below,_by_their_numbers_in_this_cell,_xyz_in_Å": "the vacant site: 0.00 0.00 0.00; O 130: 0.24 1.35 0.75; Ga 27: 1.55 0.02 0.49; O 133: 0.53 -1.47 1.01; Ga 9: -1.00 1.58 -0.62; Zn 70: -1.41 -0.85 1.17; O 108: -2.31 0.50 0.08; O 148: 2.34 -0.07 -1.17; O 90: -0.27 1.38 -2.29; Zn 61: 1.11 0.13 -2.74; O 141: 2.78 0.83 1.54; O 93: -0.97 -2.64 -1.89; Zn 40: 0.29 2.19 2.59; O 75: -1.48 -0.89 3.13; O 156: -2.71 -2.29 0.68; Ga 29: 1.17 -2.58 2.35; O 128: -1.76 3.26 -0.75", "about_this_form": ["A wider search in r²SCAN has since found a lower form at this site and charge.", "The film doesn't go back once this defect is undone, so its changes include a lasting rearrangement."], "atoms": [{"line": "O 1s of atom 141", "is": "the most changed O within 4 Å", "neighbours_(and_how_many_O_each_metal_has)": "Ga at 1.81 Å (4 O), Ga at 1.81 Å (4 O), Zn at 2.07 Å (4 O)", "from_the_defect_Å": 3.29, "in_the_perfect_film": "Ga at 1.84 Å (4 O), Ga at 1.84 Å (4 O), Zn at 2.01 Å (4 O)", "moved_from_there_Å": 0.23, "initial-state_shift_in_r²SCAN_eV": -0.48, "of_which_the_change_from_the_perfect_film_eV": -0.65, "shift_with_the_hole_eV": {"r²SCAN": -0.24, "LAK": -0.23, "HSE06": -0.25}}, {"line": "Zn 2p of atom 70", "is": "the most changed metal within 4 Å", "neighbours": "O at 1.95, 1.97, 2.00 and 2.04 Å; nearest metal Ga at 3.04 Å", "from_the_defect_Å": 2.01, "in_the_perfect_film": "O at 1.91, 1.92, 1.95 and 2.14 Å; nearest metal Ga at 2.84 Å", "moved_from_there_Å": 0.83, "initial-state_shift_in_r²SCAN_eV": -0.16, "of_which_the_change_from_the_perfect_film_eV": -0.35, "shift_with_the_hole_eV": {"r²SCAN": -0.03, "LAK": -0.01, "HSE06": -0.02}}], "other_atoms_within_4_Å": {"columns": "the atom (and its neighbours), its distance from the defect in Å, its initial-state shift in r²SCAN, and the change in that from the perfect film, in eV", "rows": ["O 130 (Ga2Zn, was GaZn3) 1.56 -0.10 0.27", "Ga 27 (4 O) 1.63 -0.14 -0.33", "O 133 (Ga2Zn, was Ga3Zn) 1.86 0.19 -0.33", "Ga 9 (4 O, was 5 O) 1.97 -0.48 -0.02", "O 108 (GaZn2, was Ga2Zn) 2.36 -0.40 -0.04", "O 148 (Ga2Zn2) 2.62 -0.10 -0.31", "O 90 (GaZn2) 2.69 -0.23 0.17", "Zn 61 (4 O) 2.96 -0.28 -0.30", "O 93 (Ga2Zn) 3.39 -0.02 0.07", "Zn 40 (4 O) 3.41 -0.05 -0.29", "O 75 (Ga2Zn) 3.58 0.05 0.02", "O 156 (Ga2Zn) 3.61 0.05 0.02", "Ga 29 (4 O) 3.68 0.39 -0.14", "O 128 (Ga2Zn, was Ga2Zn2) 3.78 -0.13 0.23"]}, "initial-state_shifts_in_r²SCAN_of_the_cell's_89_O": {"mean_change_from_the_perfect_film_of_the_10_within_4_Å_eV": -0.06, "greatest_eV": {"here": 1.14, "at_the_same_sites_in_the_perfect_film": 1.09}, "number_over_+0.8_eV": {"here": 4, "at_the_same_sites_in_the_perfect_film": 2}}, "rough_addition_to_the_shifts_beside_the_defect_if_it_were_alone,_with_no_background_or_free_carriers,_as_a_point_charge_in_the_film's_calculated_static_permittivity_eV": 0.49, "mean_seconds_for_one_hole_on_16_vCPUs,_with_the_last_two_starting_from_r²SCAN's_orbitals": {"the start in PBEsol": 160, "r²SCAN": 218, "LAK": 244, "HSE06": 2884}, "run_times": ["r²SCAN ground state, with core levels and field gradients, in VASP, 2 runs (161 to 162 atoms): 551 to 626 s each on 16 vCPUs (AMD EPYC).", "single points with a core hole in r²SCAN, then LAK, then HSE06, in VASP, 2 runs (161 atoms): 2,813 to 4,200 s each on 16 vCPUs (AMD EPYC, Intel Xeon).", "LAK ground state, with core levels and field gradients, in VASP (161 atoms): 1,017 s on 16 vCPUs (AMD EPYC).", "HSE06 ground state, with core levels and field gradients, in VASP (161 atoms): 3,478 s on 16 vCPUs (AMD EPYC)."]}